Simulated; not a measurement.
{"material": "amorphous SiO₂/largely crystalline HfO₂ with an oxide layer of 75% Pb and 25% Sc", "family": "dipole layers between amorphous silica and largely crystalline hafnia", "design": {"dopant": "Sc", "codopant": "Pb", "share": 75}, "added_cations_1e14_per_cm2": {"Pb": 5.44, "Sc": 1.81}, "method": "Learned potentials made this structure. NEP89 quenched the two films, and PET-MAD relaxed them, and then, with every mass set to 25 u, melted the middle of the stack at 5000 K, held it at 3200 K for 4.5 ps, cooled it to 1400 K in 9 ps and then to 100 K, and relaxed it. r²SCAN at 500 eV (PAW, Γ point, dipole correction) then relaxed it for up to 12 steps, towards 0.12 eV/Å. Atoms tagged 0 stayed where the potentials put them, and those tagged 2 moved as one body. The undoped stacks' and crystalline oxides' values were calculated beforehand in the DFT code, with the same PAW files. A threshold shift is the vacuum step of a blank, which is the same stack with a layer of HfO₂, less this stack's.", "check_against_measurements": "This method missed its check: for six elements, differences between mean shifts were 0.32 V off, where 0.25 was allowed and predicting no change gives 0.44. That supports a large change's direction, and not its size. The other quantities are unchecked. No measured shift was compared for Pb. Measured with Sc alone, in other stacks: −0.05 V for a whole film of its oxide, with fixed charge taken out (Adachi et al., ECS Transactions 11(4), 157, 2007).", "limits": "There is no silicon channel, gate metal or fixed charge, and the layer was put at the interface by hand. The potentials have no explicit long-range electrostatics. PET-MAD's energies favour large dipoles more than r²SCAN's do, so it probably exaggerates differences between layers. The slab's free faces can set its gap. The melt's height is fixed by an assumed volume for each oxide, which the added thickness mostly repeats.", "note": "This is one small glass. Its step scatters from glass to glass by 0.6 to 1.2 V, depending on the layer, so only the mean of many is a prediction. A state's shares are as the DFT code divides it among the atoms, and another division would give other shares.", "zero_of_the_shifts": "The blank only adds HfO₂ to HfO₂, which should shift nothing, yet its vacuum step lies 0.26 ± 0.05 V from that of the stack with no layer, for an unknown cause. So the zero of these shifts is unsure by about that much, and those from the blank were mostly more negative than the measured ones.", "threshold_shift_of_all_cells_V": {"mean": -0.781, "standard_error": 0.069, "cells": 127, "mean_from_the_stack_with_no_layer": -0.507}, "r2SCAN": {"vacuum_step_hafnia_less_silica_eV": -1.181, "slab_gap_eV": 3.064, "highest_filled_state_shares": {"O": 0.67, "Si": 0.02, "Hf": 0.02, "Pb": 0.28, "Sc": 0.0}, "lowest_empty_state_shares": {"O": 0.37, "Si": 0.02, "Hf": 0.04, "Pb": 0.56, "Sc": 0.01}, "threshold_shift_V": -0.5, "largest_force_left_eV_per_angstrom": 0.706, "dopants": {"Pb": {"effective_coordination_number": 3.47, "oxygen_bond_angstrom": 2.348, "share_of_its_oxygens_on_Si": 0.67, "share_of_its_oxygens_on_Hf": 0.5}, "Sc": {"effective_coordination_number": 5.14, "oxygen_bond_angstrom": 2.09, "share_of_its_oxygens_on_Si": 0.36, "share_of_its_oxygens_on_Hf": 0.73}}, "Si_O_Si_bridges": 39, "oxygens_on_one_Si": 18, "O_O_bonds": 0}, "structure_from_the_learned_potentials": {"cell_angstrom": [10.5, 10.5, 30.0], "elements": "O O Si O O Si O Si Si O O O Si O O O O O O O O O O Si O O O O O Si Si O Si Si O O O O Si O O O O Si Si O Si Si Si O O Si Si O Si O O O Si O O O Si O Si O O Si O O O Si O O Hf O O O Hf O Hf O O O O O O Hf O O Hf O O O O O Hf O Hf O Hf O Hf O Hf Hf O Hf Hf Hf O Hf O O Hf O O Hf O Hf O Hf O O O O O O O O Hf Hf O Hf O O O O Hf O Hf O O O O Pb Pb Pb O O O Pb O Sc O Pb Pb Sc O O O", "tags": "10111001000001111011110001100110010111100010001010000010110100100001101012122121121112211211112112221122221222212121212211221221111211122221121211111111111111111", "positions_angstrom": [[3.953, 5.892, 14.055], [4.267, 9.809, 9.077], [2.344, 9.61, 12.559], [3.477, 7.861, 15.912], [2.974, 0.558, 12.975], [1.011, 0.326, 7.03], [6.202, 9.382, 7.157], [8.181, 0.359, 12.096], [4.406, 6.244, 7.499], [1.91, 1.123, 5.928], [3.037, 5.492, 7.889], [6.726, 3.792, 5.469], [10.164, 8.204, 6.917], [1.111, 6.438, 10.289], [3.613, 2.535, 18.913], [0.468, 7.996, 15.409], [8.211, 3.559, 11.953], [7.624, 4.59, 7.887], [3.167, 8.321, 13.205], [9.719, 10.338, 15.197], [0.858, 9.469, 13.259], [2.321, 9.433, 10.927], [8.337, 10.475, 8.147], [10.288, 6.881, 9.459], [7.386, 8.302, 9.196], [1.939, 4.005, 9.636], [8.038, 9.274, 11.658], [5.408, 3.419, 7.751], [9.9, 5.67, 8.453], [0.629, 9.534, 14.951], [8.162, 0.257, 15.277], [10.489, 1.35, 7.735], [3.357, 1.663, 6.455], [1.484, 4.936, 10.878], [8.288, 2.269, 6.816], [0.254, 4.318, 11.655], [2.734, 5.085, 11.933], [3.333, 3.225, 13.689], [7.764, 7.939, 10.713], [9.252, 4.658, 5.965], [2.946, 2.609, 7.736], [0.332, 9.541, 6.304], [6.695, 7.215, 11.673], [2.288, 4.052, 8.065], [7.985, 3.82, 6.497], [8.599, 2.178, 9.451], [7.698, 2.673, 10.711], [4.647, 9.438, 7.536], [2.804, 10.362, 9.633], [0.233, 6.815, 6.282], [1.908, 10.267, 8.254], [6.268, 4.406, 8.74], [8.918, 1.454, 8.054], [4.84, 5.424, 6.133], [3.916, 7.485, 14.373], [10.433, 8.205, 8.531], [1.482, 5.103, 14.38], [6.476, 3.668, 10.152], [7.622, 9.087, 7.811], [9.15, 7.104, 10.605], [4.16, 0.255, 6.683], [5.475, 5.844, 8.707], [4.543, 1.798, 17.77], [4.175, 7.852, 7.289], [10.364, 5.351, 6.921], [8.543, 8.26, 6.758], [1.026, 4.237, 7.063], [2.841, 4.765, 13.554], [1.888, 10.325, 15.512], [4.233, 2.712, 5.539], [7.05, 1.261, 11.297], [5.255, 3.833, 6.154], [8.089, 7.081, 17.961], [6.733, 0.776, 24.471], [6.582, 2.416, 20.313], [6.736, 4.275, 24.48], [1.482, 0.774, 24.471], [0.792, 2.538, 19.029], [2.777, 9.516, 24.102], [4.595, 0.079, 15.171], [6.47, 7.224, 19.149], [9.503, 2.524, 22.711], [4.542, 0.17, 17.882], [2.518, 8.829, 19.071], [6.637, 9.438, 19.02], [9.174, 7.776, 24.523], [6.781, 6.022, 22.519], [4.154, 4.614, 19.214], [5.422, 3.955, 20.814], [6.778, 9.525, 22.513], [1.481, 5.84, 20.453], [8.262, 1.184, 20.64], [0.442, 7.651, 20.882], [5.856, 5.43, 18.622], [6.782, 2.532, 22.517], [2.653, 4.159, 20.619], [5.267, 9.281, 16.307], [1.53, 6.02, 22.519], [2.78, 2.519, 24.105], [6.734, 7.777, 24.472], [4.455, 9.582, 19.714], [8.168, 3.36, 19.273], [8.029, 9.522, 24.097], [4.25, 9.518, 22.711], [0.116, 0.773, 22.997], [8.03, 2.522, 24.101], [0.423, 0.972, 20.944], [8.03, 6.022, 24.104], [2.778, 6.017, 24.106], [0.115, 7.772, 22.998], [3.923, 7.77, 24.529], [2.989, 1.452, 14.965], [3.928, 4.268, 24.531], [4.19, 2.386, 16.354], [5.364, 7.77, 23.001], [9.685, 9.525, 19.438], [4.252, 6.02, 22.718], [9.738, 2.611, 20.211], [1.481, 7.769, 24.474], [0.119, 4.273, 23.001], [0.001, 4.371, 20.889], [7.748, 9.728, 20.579], [9.174, 0.77, 24.522], [9.501, 9.524, 22.706], [8.252, 6.787, 13.895], [3.922, 0.764, 24.524], [1.532, 2.529, 22.518], [4.795, 8.029, 18.076], [8.094, 7.67, 20.481], [5.626, 0.649, 20.785], [2.815, 7.206, 17.818], [5.369, 4.272, 23.005], [0.838, 6.576, 18.585], [2.198, 2.18, 20.425], [2.962, 0.336, 20.472], [4.254, 2.522, 22.718], [1.528, 9.52, 22.515], [9.178, 4.271, 24.525], [5.364, 0.77, 22.999], [3.285, 6.405, 19.728], [9.584, 7.61, 19.09], [1.485, 4.272, 24.479], [5.31, 8.049, 20.785], [9.502, 6.022, 22.715], [1.428, 2.439, 15.591], [4.212, 2.076, 11.68], [7.452, 3.59, 17.069], [10.12, 2.852, 13.148], [7.89, 1.652, 15.957], [2.907, 1.346, 10.176], [5.999, 2.344, 18.309], [1.036, 4.239, 16.564], [7.251, 9.46, 15.76], [1.196, 9.612, 20.393], [3.09, 5.201, 17.5], [0.117, 6.853, 13.472], [6.842, 5.284, 12.878], [7.235, 8.391, 13.689], [7.662, 0.132, 13.651], [5.484, 7.955, 14.509], [9.588, 1.03, 11.931]]}, "structure_after_r2SCAN": {"cell_angstrom": [10.5, 10.5, 30.0], "elements": "O O Si O O Si O Si Si O O O Si O O O O O O O O O O Si O O O O O Si Si O Si Si O O O O Si O O O O Si Si O Si Si Si O O Si Si O Si O O O Si O O O Si O Si O O Si O O O Si O O Hf O O O Hf O Hf O O O O O O Hf O O Hf O O O O O Hf O Hf O Hf O Hf O Hf Hf O Hf Hf Hf O Hf O O Hf O O Hf O Hf O Hf O O O O O O O O Hf Hf O Hf O O O O Hf O Hf O O O O Pb Pb Pb O O O Pb O Sc O Pb Pb Sc O O O", "tags": "10111001000001111011110001100110010111100010001010000010110100100001101012122121121112211211112112221122221222212121212211221221111211122221121211111111111111111", "positions_angstrom": [[4.446, 5.859, 13.72], [4.267, 9.809, 9.077], [2.57, 9.456, 12.434], [3.718, 7.9, 15.461], [3.225, 0.394, 12.771], [1.011, 0.326, 7.03], [6.202, 9.382, 7.157], [8.593, 0.52, 12.102], [4.406, 6.244, 7.499], [1.91, 1.123, 5.928], [3.037, 5.492, 7.889], [6.726, 3.792, 5.469], [10.164, 8.204, 6.917], [1.146, 6.464, 10.252], [3.736, 2.566, 18.572], [1.103, 7.97, 15.775], [8.459, 3.945, 11.634], [7.624, 4.59, 7.887], [3.548, 8.197, 12.812], [10.037, 10.022, 15.306], [1.242, 9.253, 13.402], [2.269, 9.364, 10.836], [8.337, 10.475, 8.147], [10.288, 6.881, 9.459], [7.386, 8.302, 9.196], [1.863, 3.993, 9.62], [8.426, 9.508, 11.458], [5.408, 3.419, 7.751], [9.9, 5.67, 8.453], [1.051, 9.449, 15.087], [8.561, 0.209, 15.293], [10.489, 1.35, 7.735], [3.357, 1.663, 6.455], [1.621, 5.0, 10.859], [8.288, 2.269, 6.816], [0.548, 4.536, 11.941], [3.024, 5.173, 11.693], [3.759, 3.225, 13.316], [7.914, 8.129, 10.704], [9.252, 4.658, 5.965], [2.946, 2.609, 7.736], [0.332, 9.541, 6.304], [6.891, 7.537, 11.789], [2.288, 4.052, 8.065], [7.985, 3.82, 6.497], [8.599, 2.178, 9.451], [7.819, 2.841, 10.697], [4.647, 9.438, 7.536], [2.788, 10.353, 9.613], [0.233, 6.815, 6.282], [1.908, 10.267, 8.254], [6.268, 4.406, 8.74], [8.918, 1.454, 8.054], [4.84, 5.424, 6.133], [4.32, 7.453, 14.031], [10.433, 8.205, 8.531], [2.016, 5.16, 14.24], [6.451, 3.634, 10.136], [7.622, 9.087, 7.811], [9.189, 7.128, 10.616], [4.16, 0.255, 6.683], [5.475, 5.844, 8.707], [4.576, 1.823, 17.389], [4.175, 7.852, 7.289], [10.364, 5.351, 6.921], [8.543, 8.26, 6.758], [1.026, 4.237, 7.063], [3.258, 4.772, 13.278], [2.204, 10.438, 15.55], [4.233, 2.712, 5.539], [7.381, 1.485, 11.538], [5.255, 3.833, 6.154], [8.093, 7.065, 17.423], [6.755, 0.762, 23.949], [6.597, 2.418, 19.818], [6.758, 4.261, 23.959], [1.504, 0.759, 23.95], [0.877, 2.513, 18.487], [2.799, 9.502, 23.581], [4.921, 0.22, 14.872], [6.49, 7.211, 18.642], [9.525, 2.509, 22.19], [4.537, 0.206, 17.498], [2.481, 8.83, 18.539], [6.64, 9.434, 18.478], [9.196, 7.761, 24.002], [6.803, 6.008, 21.998], [4.156, 4.704, 18.776], [5.463, 3.975, 20.317], [6.8, 9.511, 21.992], [1.465, 5.835, 19.939], [8.279, 1.184, 20.092], [0.439, 7.66, 20.346], [5.904, 5.403, 18.115], [6.804, 2.518, 21.996], [2.662, 4.178, 20.138], [5.463, 9.356, 16.036], [1.552, 6.005, 21.998], [2.802, 2.505, 23.583], [6.756, 7.762, 23.951], [4.436, 9.544, 19.257], [8.184, 3.423, 18.808], [8.051, 9.508, 23.576], [4.272, 9.504, 22.19], [0.138, 0.759, 22.476], [8.052, 2.507, 23.58], [0.435, 0.973, 20.418], [8.052, 6.008, 23.583], [2.8, 6.003, 23.585], [0.137, 7.758, 22.477], [3.945, 7.755, 24.008], [3.176, 1.429, 14.575], [3.95, 4.254, 24.01], [4.032, 2.498, 16.057], [5.386, 7.756, 22.48], [9.677, 9.538, 18.903], [4.274, 6.006, 22.197], [9.775, 2.58, 19.643], [1.503, 7.755, 23.953], [0.14, 4.259, 22.48], [0.033, 4.3, 20.376], [7.763, 9.726, 20.039], [9.196, 0.756, 24.001], [9.523, 9.509, 22.184], [8.658, 6.889, 13.818], [3.944, 0.75, 24.003], [1.554, 2.515, 21.996], [4.788, 8.038, 17.659], [8.119, 7.674, 19.935], [5.65, 0.637, 20.272], [2.7, 7.267, 17.221], [5.391, 4.258, 22.484], [0.756, 6.421, 18.096], [2.235, 2.185, 19.964], [2.957, 0.322, 19.986], [4.276, 2.508, 22.196], [1.55, 9.506, 21.994], [9.2, 4.256, 24.003], [5.386, 0.756, 22.478], [3.23, 6.452, 19.23], [9.6, 7.61, 18.534], [1.507, 4.258, 23.958], [5.36, 8.026, 20.294], [9.524, 6.008, 22.194], [1.416, 2.399, 14.623], [4.483, 1.925, 11.429], [7.505, 3.694, 16.681], [10.14, 3.05, 13.372], [8.44, 1.647, 15.918], [2.887, 1.332, 10.157], [6.091, 2.295, 17.78], [1.299, 4.015, 16.233], [7.482, 9.526, 15.67], [1.184, 9.614, 19.864], [3.131, 5.23, 17.036], [0.453, 6.726, 13.386], [7.153, 5.436, 12.848], [7.617, 8.5, 13.621], [8.177, 0.114, 13.638], [5.835, 8.0, 14.306], [9.99, 1.248, 12.036]]}, "run_times": ["melt and quench of 2 cells with the learned potential PET-MAD, 64 runs (161 atoms): 2,574 to 8,389 s each on 4 vCPUs (AMD EPYC, Intel Xeon).", "r²SCAN relaxation, 128 runs (161 atoms): 114 to 1,259 s each on 16 vCPUs (AMD EPYC, Intel Xeon).", "HSE06 single point, 4 runs (161 atoms): 429 to 962 s each on 16 vCPUs (AMD EPYC, Intel Xeon)."]}